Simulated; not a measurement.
{"formula": "Ca2Ir3Sn", "space_group": "R-3m", "property": "optical response and colour of a metal", "method": {"name": "r²SCAN", "program": "dft", "known_error": "In our tests on 21 metals, its reflectance near 633 nm missed the measured one by 4 percentage points in the median, but by 19 to 28 in copper, TiN and AuAl₂, and in an earlier test by 38 in VN."}, "notes": ["The spectrum is that of independent particles, without local fields or spin–orbit coupling. The free electrons' damping isn't calculated, but taken as 0.1 eV. The transitions between bands are smeared by 0.1 eV, and their lifetimes, which would smooth peaks and dips, are left out.", "A reflectance is a flat surface's at normal incidence, and the colour is that of its mirror reflection in daylight. They and ε are means over polarisations. The film is free-standing and has that mean ε, and the sunlight is AM1.5G. The sphere is far smaller than the wavelength, and a value for a range is a mean over photon energy.", "The lowest plasmon is taken as the first energy at which ε₁ rises through zero with an ε₂ under 2, or under 5 if that zero is sharp. The strongest peak of energy loss can lie far higher. Over 8 eV ε₁ often grazes zero, so the plasmon can be many eV wide, and another zero could have counted. Its energy hasn't been tested against measurement."], "caution": "The crystal's structure or ground state is in some doubt; see the notes after the results.", "structure": {"cell": {"a": 5.559, "c": 12.875}, "sites": [["Ca", "6c", 0, 0, 0.3774], ["Ir", "9d", 0.5, 0, 0.5], ["Sn", "3a", 0, 0, 0]], "relaxed_in": "r²SCAN", "starting_structure": "a calculated one from the Alexandria database"}, "values": {"unscreened_plasma_energy_of_free_electrons_eV": 3.33, "least_unscreened_plasma_energy_over_polarisations_eV": 3.11, "polarisation_of_plasmon_and_onset": "along c", "lowest_plasmon_eV": 9.2, "interband_onset_eV": null, "reflectance_percent": {"450 nm": 55, "550 nm": 66, "633 nm": 71, "650 nm": 71}, "permittivity_at_633_nm": {"ε1": -16, "ε2": 20}, "interband_ε2": {"0.5 eV": 85, "0.75 eV": 76, "1 eV": 45, "1.25 eV": 50, "1.5 eV": 34, "2 eV": 18, "3 eV": 7.3, "5 eV": 7.2}, "plasmonic_quality_−ε1/ε2_at_633_nm": 0.78, "colour_CIELAB": {"L*": 86, "a*": 0, "b*": 10, "C*": 10}, "sunlight_absorbed_by_an_opaque_piece_percent": 33, "daylight_through_a_10_nm_film_percent": 28, "width_of_hyperbolic_range_eV": 0.0, "absorption_of_a_small_sphere_in_water_um2_per_um3": {"400 to 700 nm": 24, "700 to 1350 nm": 3.5}, "mean_interband_ε2_from_800_to_2500_nm": 57}, "ground_state": {"method": "r²SCAN", "program": "dft", "energy_above_hull_meV_per_atom": 75, "magnetic_order": "none"}, "notes_on_the_results": {"notes": ["The free electrons' plasma energy is 3.33 eV (3.1 across c and 3.7 along c). The plasmon is given for light polarised along c, where the crystal conducts best. That polarisation's ε₁ first rises through zero at 0.38 eV, but with an ε₂ of 157 that is too damped to count as a plasmon. The lowest zero that is sharp, or has little loss, is the plasmon at 9.20 eV.", "Up to 8 eV, the mean ε₂ of the transitions between bands has a local peak of 7.4 at 5.1 eV. For light polarised along c, the ε₂ of the transitions between bands is already over 1 at 0.3 eV, the lowest energy that is looked at, so no onset is given. A clear window, in which it stays under 1 just above the plasmon, is looked for only where the plasmon lies under 5 eV.", "At 633 nm, depending on the polarisation, it reflects 74% across c and 66% along c, a contrast of 8 points.", "Between 0.5 and 5 eV, a small sphere of it in water absorbs with its most prominent peak at 4.16 eV, where its cross-section for each volume is 63 μm² per μm³ and ε is −1.5 + 5.9i for the polarisation that absorbs most. The sphere's plasmon needs ε₁ near −3.5 and a small ε₂.", "From 5.04 eV to 6.24 eV, ε₁ is negative for one polarisation and positive for another, and that is the widest of several such stretches. But to count as hyperbolic it has to be larger in size than ε₂ in both, and no such range is 0.05 eV wide. Within that stretch it comes nearest at 5.12 eV, where ε is 1.0 + 6.3i across c and −1.6 + 9.5i along c.", "The remaining notes are on the crystal's structure and ground state.", "Spin–orbit coupling takes the ground state's density of states at the Fermi level from 0.70 to 0.93 per eV per atom. So large a change may come from a sharp peak, and is then unreliable."]}, "run_times": {"this_property": ["r²SCAN single point with independent-particle optics (6 atoms, 8×8×8 k-mesh, 102 bands, k·p interpolation between the k-points): 76 s on 4 vCPUs (Intel Xeon)."]}}